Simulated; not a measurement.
{"material": "amorphous Zr₅₅Ta₂₅Si₂₀", "nominal_atomic_percent": {"Si": 20.0, "Ta": 25.0, "Zr": 55.0}, "how_its_cells_were_made": "The learned potential PET-MAD-S 1.6 cooled 6 melts of about 100 atoms (starting temperature 2700 to 3000 K) at 30 to 33 K/ps, with its pressure corrected to DFT's, to 45% of their starting temperature, and then to 300 K in a few ps. VASP, in r²SCAN at one k-point, without spin, then relaxed each glass's atoms and volume at 0 K. So fast a quench leaves more disorder than a real glass has, and the composition may really crystallise or unmix.", "cell": "Number 6 of 6. One cell's values scatter about the glass's.", "atoms_in_the_cell": {"Si": 20, "Ta": 26, "Zr": 56}, "structure": {"method": "A learned potential's quench, relaxed in r²SCAN by VASP.", "cubic_cell_side_angstrom": 12.711, "positions_angstrom": {"Si": [[12.12, 8.43, 5.9], [5.03, 1.6, 5.98], [7.49, 1.7, 9.08], [7.71, 11.83, 3.0], [6.58, 7.47, 6.36], [11.48, 1.13, 9.62], [9.53, 5.69, 3.35], [10.38, 9.63, 4.74], [3.18, 12.01, 1.37], [7.13, 8.82, 0.9], [11.03, 3.86, 0.07], [3.04, 8.33, 7.93], [8.81, 1.6, 6.77], [12.16, 10.19, 0.38], [9.1, 0.79, 1.49], [2.19, 5.99, 7.5], [6.23, 3.54, 2.54], [8.79, 10.12, 10.46], [2.54, 6.89, 12.65], [3.31, 8.43, 2.88]], "Ta": [[5.98, 9.82, 11.4], [10.55, 1.4, 3.9], [12.69, 2.63, 11.14], [12.28, 3.32, 5.49], [4.43, 6.04, 5.83], [1.79, 10.24, 9.9], [0.63, 1.28, 3.87], [2.0, 3.42, 2.83], [11.86, 3.93, 2.78], [11.58, 9.88, 10.53], [6.73, 12.47, 7.14], [3.49, 12.29, 6.31], [0.52, 11.88, 2.0], [4.8, 7.87, 0.69], [11.77, 5.14, 10.42], [6.8, 12.1, 10.2], [3.74, 3.84, 7.62], [6.77, 3.9, 12.66], [6.79, 4.13, 9.81], [11.91, 6.25, 4.33], [4.5, 3.67, 4.59], [12.27, 11.56, 8.71], [5.72, 11.95, 4.61], [2.26, 2.02, 6.05], [5.74, 1.98, 11.29], [4.19, 3.13, 0.95]], "Zr": [[9.75, 8.81, 12.7], [1.91, 7.72, 5.27], [8.19, 5.98, 8.19], [9.37, 7.29, 5.76], [4.05, 12.12, 11.46], [9.35, 12.42, 8.82], [4.24, 5.66, 2.54], [10.37, 9.76, 7.55], [7.17, 9.23, 8.46], [7.91, 11.39, 0.25], [9.28, 12.03, 5.46], [10.13, 7.53, 9.81], [5.26, 10.5, 2.09], [3.7, 8.31, 10.63], [1.84, 5.7, 10.13], [10.4, 11.27, 2.45], [7.07, 5.29, 4.51], [2.01, 1.57, 0.62], [4.77, 1.21, 8.7], [6.0, 7.91, 3.6], [1.8, 4.77, 5.22], [3.84, 1.1, 3.43], [1.79, 0.43, 8.73], [9.04, 8.4, 2.81], [8.93, 3.43, 1.92], [7.63, 9.87, 5.28], [4.52, 5.31, 11.63], [0.67, 3.43, 8.29], [8.91, 1.99, 11.57], [1.2, 6.48, 2.31], [1.52, 10.29, 6.88], [2.54, 10.92, 3.84], [0.06, 7.66, 11.92], [2.91, 2.82, 10.6], [0.31, 8.08, 8.62], [7.37, 6.2, 1.46], [12.33, 11.46, 4.94], [10.55, 12.12, 11.84], [5.05, 6.44, 8.62], [9.63, 3.95, 5.45], [11.73, 1.55, 1.12], [0.8, 12.33, 11.58], [11.63, 1.0, 6.82], [9.07, 5.18, 11.48], [2.26, 9.69, 0.42], [11.83, 5.79, 7.19], [6.73, 3.53, 6.99], [10.97, 6.32, 1.22], [6.23, 0.95, 1.27], [9.94, 3.35, 8.69], [7.03, 7.18, 11.07], [7.34, 1.76, 4.36], [4.53, 10.8, 8.61], [4.57, 9.44, 5.8], [12.52, 9.0, 2.88], [1.12, 4.52, 0.18]]}}, "density": {"method": "The volume that VASP's r²SCAN gave after the learned potential's quench.", "known_error": "Against 31 measured amorphous metals it was 3% high on average, and its root-mean-square error in a change was 9%.", "g_per_cm3": 8.39}, "resistivity": {"method": "Calculated by the Kubo–Greenwood formula, in r²SCAN without spin, by our plane-wave PAW DFT code, at 500 eV on a shifted 3×3×3 mesh. The formula's delta function is broadened to a half-width of 0.1 eV at 1/e of its height. The conductivity is averaged over the axes. The structure is VASP's relaxed one, with no thermal motion, so the temperature enters only by the Fermi function. Spin–orbit coupling, localisation beyond the cell, and a real sample's impurities, voids and surfaces are left out.", "known_error": "It narrowly missed our bar on 93 measured amorphous metals with under 40% of Mn, Fe and Co. It was about 10% low on average, and the root-mean-square error of the logarithm was 26% (32% among films), against 53% for one constant. By a split made afterwards, the 71 that are based on transition metals give 21% against 28%, with 83% of clearly different pairs in the right order, where our bar is 85%. All ten that measure over 300 µΩ cm came out at 0.4 to 0.7 of that. Only one of the 93 held nitrogen, and none was a boride or phosphide of an early transition metal.", "cautions": ["Some of these results are doubtful; see the notes after them."], "at_300_k_microohm_cm": 171.0, "at_other_broadenings_microohm_cm": {"0.05 eV": 180.0, "0.2 eV": 165.0, "0.4 eV": 161.0}, "notes_on_the_results": {"cautions": ["In this cell, the program found no broadening at which the conductivity is level at 300 K.", "Among the checked alloys that were calculated at 100 to 200 µΩ cm, one constant did as well as this method (22%), so a small difference from another such alloy may not be real."]}}, "density_of_states": {"method": "Our sums over the same levels, in r²SCAN without spin, by our plane-wave PAW DFT code, each broadened by exp(−x²/s²) with s = 0.15 eV, and counting both spins.", "known_error": "It wasn't checked against measurements. A measured Sommerfeld coefficient is larger than the bare one, by the electrons' coupling to vibrations and spins.", "at_the_fermi_level_per_ev_and_atom": 0.87}, "run_times": ["r²SCAN ground state and Kubo–Greenwood sums in our DFT code (102 atoms): 337 s on 16 vCPUs (AMD EPYC)."]}